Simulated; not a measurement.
{"formula": "C15H12CoN6O3", "space_group": "P-1", "property": "surface energy and band edges", "of": {"face": "(1 0 0)", "termination": "N (out of CNH2), with N at 0.51 Å, C (out of C3NH) at 0.90 Å, C at 1.36 Å, C at 1.94 Å, 2 C at 2.35 Å, H at 2.47 Å, C2NH (out of C3NH) at 2.69 Å, C at 2.89 Å, C at 3.21 Å, NH at 3.33 Å, CH2 (out of CNH2) at 3.56 Å and H at 3.94 Å beneath it as cut"}, "method": {"name": "r²SCAN+rVV10 on a slab, with HSE06 for the band edges that are marked so", "program": "dft", "known_error": "Magnets with a gap are untested, and on ten faces of other crystals ionisation energies were on average 0.8 eV too low in r²SCAN and 0.4 eV off in HSE06, and up to 1.7 and 1.1 too low."}, "notes": ["The slab was started in the crystal's magnetic order, and no other was tried at the face.", "Layers, chains or molecules can stay where the learned potential left them, with forces under the limit, so the outer atoms' moves are unsure.", "The moments are sizes, for each element's outermost atoms, however deep those lie. Each is within a sphere whose radius is about 0.4 of its atom's shortest bond, so a change in that bond at the face changes the value by that alone.", "The cut isn't flat, but goes round some atoms.", "The slab's atoms weren't shaken in DFT, so any distortion that orders the orbitals at the face may have been missed. In our tests with a U on six faces whose ions have a choice of orbitals, shaking lowered two surface energies, by 12 and 23%.", "The slab is bare and stoichiometric. A learned potential (PET-OMat) chose its cut and starting positions, from which r²SCAN+rVV10 relaxed it, with its middle held. A reconstruction may have been missed.", "The remaining notes are on the crystal's structure and ground state.", "Without a U, the gap in r²SCAN+rVV10 of a compound with moments on an open d shell can be several times too narrow.", "r²SCAN+rVV10 can choose the wrong magnetic order, or give one to a crystal that really has none."], "caution": "Some of these results are doubtful; see the notes after them.", "values": {"surface_energy_J_per_m2": 0.27, "ionisation_energy_eV": 5.61, "electron_affinity_eV": 4.35, "ionisation_energy_hse06_eV": 6.1, "electron_affinity_hse06_eV": 3.02, "gap_at_face_eV": 1.26, "tensile_surface_stress_averaged_over_directions_N_per_m": -0.1, "outer_atoms_move_out_from_slab_middle_A": {"N": -2.23}, "moment_within_spheres_of_topmost_atoms_μB": {"Co": 2.56}, "their_moment_within_spheres_in_the_crystal_μB": {"Co": 2.58}}, "structure": {"cell": {"a": 7.628, "b": 8.645, "c": 12.262, "alpha": 88.54, "beta": 82.25, "gamma": 87.67}, "sites": [["Co", "1a", 0, 0, 0], ["Co", "1g", 0, 0.5, 0.5], ["C", "2i", 0.032, 0.3635, 0.2635], ["C", "2i", 0.0842, 0.1523, 0.5755], ["C", "2i", 0.1271, 0.0175, 0.7423], ["C", "2i", 0.1628, 0.6967, 0.1024], ["C", "2i", 0.1549, 0.023, 0.6271], ["C", "2i", 0.2728, 0.9142, 0.5706], ["C", "2i", 0.3096, 0.2283, 0.9752], ["C", "2i", 0.3517, 0.9517, 0.2892], ["C", "2i", 0.3685, 0.8526, 0.4768], ["C", "2i", 0.3846, 0.4099, 0.3993], ["C", "2i", 0.3914, 0.7914, 0.5793], ["C", "2i", 0.4213, 0.8482, 0.3631], ["C", "2i", 0.4251, 0.6859, 0.7599], ["C", "2i", 0.4461, 0.2602, 0.6777], ["C", "2i", 0.4769, 0.6878, 0.646], ["O", "2i", 0.0668, 0.5445, 0.6529], ["O", "2i", 0.189, 0.8275, 0.0293], ["O", "2i", 0.1668, 0.1614, 0.0465], ["N", "2i", 0.0262, 0.2636, 0.5364], ["N", "2i", 0.1049, 0.0152, 0.8379], ["N", "2i", 0.266, 0.4877, 0.4386], ["N", "2i", 0.2962, 0.0375, 0.2267], ["N", "2i", 0.3334, 0.3492, 0.7088], ["N", "2i", 0.3758, 0.6875, 0.8536], ["H", "2i", 0.0762, 0.2567, 0.3022], ["H", "2i", 0.0678, 0.6193, 0.0754], ["H", "2i", 0.0509, 0.664, 0.7986], ["H", "2i", 0.155, 0.4749, 0.6826], ["H", "2i", 0.1484, 0.4233, 0.2242], ["H", "2i", 0.2129, 0.1195, 0.1133], ["H", "2i", 0.1129, 0.7384, 0.1842], ["H", "2i", 0.2891, 0.6332, 0.1053], ["H", "2i", 0.2598, 0.7884, 0.9615], ["H", "2i", 0.2546, 0.2859, 0.907], ["H", "2i", 0.3734, 0.312, 0.0204], ["H", "2i", 0.4075, 0.139, 0.9429]], "relaxed_in": "r²SCAN+rVV10", "starting_structure": "a measured one from the Crystallography Open Database", "slab": {"atoms": 222, "thickness_A": 22.7, "surface_cell": {"a": 8.64, "b": 12.26, "gamma": 88.5}}}, "ground_state": {"method": "r²SCAN+rVV10", "program": "dft", "energy_above_hull_meV_per_atom": 384, "magnetic_order": "ferromagnetic", "kind_of_order_is_decided_in_this_method": false}, "notes_on_the_results": {"notes": ["Relaxing moves N atoms by up to 3.4 Å, so the values are of a face that has rearranged, and may no longer end as it was cut.", "The surface energy isn't converged with thickness, or else the two slabs' spins or orbitals are in different states: a thinner slab gives 0.36 J/m².", "Relaxed in a learned potential, the crystal itself gains a little by distorting, which may have lowered this surface energy by up to 0.02 J/m².", "The gap at the face isn't converged with thickness: a thinner slab's is at most 0.54 eV.", "The surface stress isn't converged with thickness: a thinner slab gives 0.4 N/m.", "The cut breaks 1.9 Co–N (2.07 Å) bonds per nm², besides 1.9 H···N (1.77 Å) hydrogen bonds, for the two new faces together.", "The remaining notes are on the crystal's structure and ground state.", "Its volume ends 6% smaller than in the measured structure from which it began. The calculation leaves out thermal and zero-point expansion.", "The magnetic order is undecided, since the lowest states are too close to rank with confidence. The spins lie 7.4 Å or more apart and hardly couple, so they would be paramagnetic at all but the lowest temperatures."]}, "run_times": {"this_property": ["The learned potential PET-OMat, first guess at the structure, which DFT may not use (74 atoms): 64 s on 4 vCPUs (AMD EPYC).", "The learned potential PET-OMat, screening and relaxations of candidate slabs, 10 runs: from 8 s (at most 96 atoms) to 25 min (at most 200 atoms, 10 faces) on 16 vCPUs, summing to 72 min.", "r²SCAN+rVV10 relaxation in a fixed cell, 5 runs (spin-polarised, cell with vacuum): from 4.2 min (148 atoms, 4 k-points, 14 steps) to 29 min (222 atoms, 6 k-points, 25 steps) on 16 vCPUs, summing to 52 min.", "r²SCAN+rVV10 single point, 15 runs (spin-polarised): from 46 s (74 atoms, 20 k-points) to 13 min (74 atoms, 320 k-points) on 16 vCPUs, summing to 65 min.", "r²SCAN+rVV10 single point, 2 runs (222 atoms, spin-polarised, cell with vacuum): 18 min (40 k-points) and 19 min (25 k-points) on 32 vCPUs (Intel Xeon).", "r²SCAN+rVV10 single point with band energies, 3 runs (spin-polarised): from 25 s (74 atoms, 12 k-points, bands at 1 k-point) to 12 min (222 atoms, 8 k-points, bands at 17 k-points, cell with vacuum) on 16 vCPUs, summing to 18 min.", "HSE06 single point with band energies (74 atoms, 12 k-points, bands at 2 k-points, spin-polarised): 1.8 min on 32 vCPUs (AMD EPYC).", "HSE06 single point (148 atoms, 4 k-points, spin-polarised, cell with vacuum): 22 min on 16 vCPUs (Intel Xeon).", "Together these used 82 vCPU-hours.", "These runs were for 5 cuts of its faces together."]}}